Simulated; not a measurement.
{"formula": "CdSnAsP", "space_group": "I2_12_12_1", "property": "point defect", "of": {"defect": "Sn on Cd's site"}, "method": {"name": "r²SCAN+rVV10 supercell at one k-point, searched from several starting structures in PBEsol, corrected for its size, and set against HSE06's band edges", "program": "VASP 6.6.1, with our DFT code for the band edges and the permittivity, and pydefect 0.10.1 for the correction", "known_error": "This sort of defect wasn't checked systematically, but donors' levels deeper than 0.1 eV were 0.4 eV from measured ones on average, and anion vacancies' 0.6 eV; formation energies were 0.5 eV off for Schottky and Frenkel pairs, nearly all in halides, and a like calculation of neutral oxygen vacancies was 0.8 eV off."}, "notes": ["Charges from +2 to 0 were calculated, in a supercell of 48 atoms whose images lie 11.2 Å apart. There, at one mean-value k-point, away from Γ, VASP relaxed nine defect structures with PBEsol, and then, with r²SCAN+rVV10, the best at each charge that the defect held. A relaxation stops, often at its first step in the second functional, once it is predicted to gain under 4 meV more in the first or 8 meV in the second, and that gain is counted. One that runs out of steps may have up to 50 meV left. The size correction (after Kumagai and Oba) uses a static permittivity of 13.5 to 14.3 by axis, from our DFT code's perturbation theory with r²SCAN. That functional gives this crystal a direct gap of only 0.42 eV, so the permittivity is a rough one, from a coarse k-mesh that avoids the points of high symmetry."], "caution": "Some of these results are doubtful; see the notes after them.", "structure": {"cell": {"a": 5.967, "b": 6.04, "c": 11.78}, "sites": [["Cd", "4c", 0, 0.25, 0.1157], ["Sn", "4c", 0, 0.25, 0.6237], ["As", "4a", 0.2479, 0, 0.25], ["P", "4b", 0.25, 0.5122, 0]], "relaxed_in": "r²SCAN+rVV10", "starting_structure": "a calculated one, made by putting other elements into a structure from the Materials Project or the Crystallography Open Database and relaxing it with the learned potential PET-OMat"}, "values": {"host_band_gap_eV": 0.75, "stable_charges": [2, 1, 0], "further_charges_may_be_stable": true, "transition_levels": [{"charges": "+2/+1", "above_valence_band_eV": 0.73, "below_conduction_band_eV": 0.02, "kind": "shallow donor"}, {"charges": "+1/0", "above_valence_band_eV": 0.74, "below_conduction_band_eV": 0.01, "kind": "shallow donor"}], "formation_energy_with_fermi_level_at_valence_band_top_eV": {"+2": -0.47, "+1": 0.25, "0": 0.99}, "formation_energy_with_fermi_level_in_mid_gap_eV": 0.27, "growth_for_these_energies": {"favours_the_defect": "most", "chemical_potentials_from_elements_at_0_K_eV": {"Sn": -0.07, "Cd": -0.44}, "in_equilibrium_with": ["solid CdSnP₂ from the Materials Project", "solid SnAs from the Materials Project"]}, "opposite_growth": {"chemical_potentials_from_elements_at_0_K_eV": {"Sn": -0.12, "Cd": -0.08}, "in_equilibrium_with": ["solid Cd₃As₂ from the Materials Project", "solid CdP₂ from the Materials Project"], "adds_to_formation_energy_eV": 0.41}}, "ground_state": {"method": "r²SCAN+rVV10", "program": "our DFT code", "energy_above_hull_meV_per_atom": 4, "magnetic_order": "none"}, "notes_on_the_results": {"notes": ["Aligned by the mean electrostatic potential, HSE06's valence-band top lies 0.19 eV below r²SCAN+rVV10's, and its conduction-band bottom 0.17 eV above r²SCAN+rVV10's, whose gap is 0.39 eV with the supercell's settings. These values leave out spin–orbit coupling, which narrows the ground state's gap by 0.04 eV. Unless it is said below, a deep level stays put while those edges move, so its depth changes by that edge's shift.", "The level (+2/+1) is shallow: no deeper state of its electron was found by a search that began in PBEsol, and a hydrogen-like model with a calculated band mass of 0.068 free-electron masses binds it by roughly 0.019 eV. The level (+1/0) is shallow: no deeper state of its electron was found by a search that began in PBEsol, and a hydrogen-like model with a calculated band mass of 0.068 free-electron masses binds it by under 0.01 eV.", "At a charge of +2, it has 2 P at 2.57 Å and 2 As at 2.63 Å, where Cd had 2 P at 2.57 Å and 2 As at 2.64 Å.", "These energies put the crystal 4 meV per atom above its competing phases of other formulas, which is within the functional's error, so it is taken as level with them, which narrows the chemical potentials' range or fixes them.", "No run was made at a negative charge, since the search stops where PBEsol shows no level of the defect's own for more electrons, so such a state isn't ruled out.", "With the Fermi level less than 0.24 eV above the valence-band top its energy is below zero, so it would form until it had pushed the Fermi level back.", "Places off the site weren't searched at a charge of +2, and so small an ion may lie lower at one. Only the nearest neighbours are listed, so longer bonds may be left out.", "Another form of this crystal is 2 meV per atom lower, so this one may be unstable to a distortion that this supercell can't hold.", "The remaining notes are on the crystal's structure and ground state.", "In r²SCAN+rVV10, a gap as narrow as this crystal's is often half the real one, or less."]}, "run_times": {"this_property": ["Our DFT code, r²SCAN single point, 2 runs (8 atoms): 11 s (48 k-points) and 15 s (200 k-points) on 4 vCPUs (AMD EPYC).", "Our DFT code, r²SCAN single point with band energies (8 atoms, 135 k-points, bands at 115 k-points): 12 s on 16 vCPUs (AMD EPYC).", "Our DFT code, r²SCAN single point with band energies, 2 runs (8 atoms, bands at 4 k-points): 9 s (5×5×5 k-mesh) and 16 s (135 k-points) on 4 vCPUs (AMD EPYC).", "Our DFT code, HSE06 single point (8 atoms, 75 k-points): 52 s on 16 vCPUs (AMD EPYC).", "Our DFT code, r²SCAN DFPT permittivity and Born charges with their ground state (8 atoms, 48 k-points): 4.8 min on 4 vCPUs (AMD EPYC).", "Our DFT code, r²SCAN DFPT Γ-point phonons with their ground state (8 atoms, 48 k-points): 12 min on 16 vCPUs (AMD EPYC).", "pydefect, finite-size charge corrections, 8 runs: 2 s each on 4 vCPUs (AMD EPYC), summing to 16 s.", "Its runs, timed or not, include those on the perfect crystal, and any on an element, but not those behind its hull of competing phases."]}}